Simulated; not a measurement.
{"formula": "La8Ru2Ir3", "space_group": "C2/m", "property": "plasma frequency and Fermi velocity", "method": {"name": "r²SCAN", "program": "The DFT code and BoltzTraP2 26.3.1", "known_error": "In our tests on 28 metals, its plasma frequencies missed the measured ones by 13% in the median and were mostly too high, most of all in the magnets Fe and FeSn, at 1.7 and 2.6 times the measured."}, "notes": ["BoltzTraP2 interpolated the bands from 3302 irreducible k-points. The sums over the Fermi surface are at 300 K, without spin–orbit coupling. The plasma frequency is Drude's, unscreened. All electrons are taken to have one mean free path λ, which isn't calculated. Correlations that make electrons heavier are left out."], "structure": {"cell": {"a": 14.539, "b": 8.361, "c": 7.088, "beta": 111.4}, "sites": [["La", "4i", 0.1193, 0, 0.7472], ["La", "4i", 0.3716, 0, 0.2896], ["La", "8j", 0.1259, 0.2444, 0.2651], ["Ru", "4i", 0.263, 0, 0.5771], ["Ir", "2a", 0, 0, 0], ["Ir", "4h", 0, 0.2569, 0.5]], "relaxed_in": "r²SCAN", "starting_structure": "a calculated one from the Alexandria database"}, "values": {"plasma_frequency_eV": 2.08, "rms_fermi_velocity_1e5_m_per_s": 3.11, "resistivity_times_mean_free_path_1e-16_ohm_m2": 37.9, "lowest_plasma_frequency_eV": 1.88, "highest_plasma_frequency_eV": 2.27, "resistivity_times_mean_free_path_along_best_axis_1e-16_ohm_m2": 32.8, "resistivity_times_mean_free_path_along_worst_axis_1e-16_ohm_m2": 45.2}, "ground_state": {"method": "r²SCAN", "program": "dft", "energy_above_hull_meV_per_atom": 47, "magnetic_order": "none"}, "notes_on_the_results": {"notes": ["The plasma frequency is 2.27 eV at 9° from the normal to the ab plane, 2.08 along b and 1.88 at 9° from a, with a root mean square of 2.08. On their own k-mesh, these sums have 0.53 states per eV and atom at the Fermi level.", "The resistivity times λ is 32.8 × 10⁻¹⁶ Ω m² at 8° from the normal to the ab plane, 37.8 along b and 45.2 at 8° from a, with a harmonic mean of 37.9."]}, "run_times": {"this_property": ["r²SCAN single point with band energies, 13 runs (13 atoms, 135 k-points): from 20 s (bands at 65 k-points) to 4.0 min (bands at 826 k-points) on 16 vCPUs (AMD EPYC), summing to 19 min.", "BoltzTraP2, band interpolation and Boltzmann transport, 4 runs (13 atoms, 7 bands): from 2 s (65 irreducible k-points) to 6 s (1,098 irreducible k-points) on 4 vCPUs (AMD EPYC), summing to 13 s.", "BoltzTraP2, band interpolation and Boltzmann transport (13 atoms, 7 bands, 3,302 irreducible k-points): 26 s on 32 vCPUs (AMD EPYC).", "Together these used 5.3 vCPU-hours."]}}